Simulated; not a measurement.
{"formula": "CaAl2SiO6", "space_group": "Cc", "property": "point defect", "of": {"defect": "Li on Ca's site"}, "method": {"name": "DD-RSH-CAM supercell at one k-point, with the atoms held where r²SCAN left them after a search in PBEsol, and corrected for its size", "program": "VASP 6.6.1, with our DFT code for the band gap and the permittivities, and pydefect 0.10.1 for the correction", "known_error": "Four deep acceptors' levels were 0.4 to 1.2 eV deeper than measured."}, "notes": ["Charges from +3 to −1 were calculated, in a supercell of 80 atoms whose images lie 9.6 Å apart. There, at one mean-value k-point, away from Γ, VASP relaxed 15 defect structures with PBEsol, and then, with r²SCAN, the best at each charge that the defect held. A relaxation stops, often at its first step in the second functional, once it is predicted to gain under 4 meV more in the first or 8 meV in the second, and that gain is counted. One that runs out of steps may have up to 50 meV left. The size correction (after Kumagai and Oba) uses a static permittivity of 8.5 to 9.5 by axis.", "VASP then ran DD-RSH-CAM on four of the defect's structures and on the perfect cell, with the atoms held. Those are the states that were stable in r²SCAN or might become so, and the hybrid hasn't tested any other charge. The valence-band top is the perfect cell's highest level, moved by r²SCAN's step from its k-point to the true top, and the gap of 8.7 eV is DD-RSH-CAM's by our DFT code. DD-RSH-CAM's share of exact exchange falls from 100% at short range to 33% at long range, which is the inverse of the crystal's electronic permittivity, and is half way between at 0.3 Å.", "This Li has no valence electron left to give once the defect's charge is −1, so at +1 the further holes are on the host's atoms. Only the nearest neighbours are listed, so longer bonds may be left out.", "The remaining notes are on the crystal's structure and ground state.", "The gap in r²SCAN is typically 20 to 30% too narrow, by our tests."], "caution": "Some of these results are doubtful; see the notes after them.", "values": {"host_band_gap_eV": 8.71, "stable_charges": [1, 0, -1], "further_charges_may_be_stable": true, "transition_levels": [{"charges": "+1/0", "above_valence_band_eV": 1.98, "below_conduction_band_eV": 6.74}, {"charges": "0/-1", "above_valence_band_eV": 2.92, "below_conduction_band_eV": 5.79}]}, "structure": {"cell": {"a": 9.631, "b": 8.631, "c": 5.268, "beta": 105.91}, "sites": [["Ca", "4a", 0, 0.1866, 0], ["Al", "4a", 0.0081, 0.4107, 0.5208], ["Al", "4a", 0.2972, 0.402, 0.9695], ["Si", "4a", 0.2223, 0.0963, 0.5418], ["O", "4a", 0.1065, 0.4266, 0.8833], ["O", "4a", 0.1402, 0.2576, 0.4626], ["O", "4a", 0.1626, 0.0111, 0.7714], ["O", "4a", 0.3737, 0.4742, 0.7329], ["O", "4a", 0.3719, 0.2226, 0.0802], ["O", "4a", 0.3973, 0.0898, 0.634]], "relaxed_in": "r²SCAN", "starting_structure": "a calculated one from the Materials Project"}, "ground_state": {"method": "r²SCAN", "program": "our DFT code", "energy_above_hull_meV_per_atom": 56, "magnetic_order": "none"}, "notes_on_the_results": {"notes": ["As the Fermi level rises through the gap, the defect's charge goes from +1 to 0, then −1. (+1/0) lies 1.98 eV above the valence-band top and 6.74 eV below the conduction-band bottom. (0/−1) lies 2.92 eV above the valence-band top and 5.79 eV below the conduction-band bottom.", "Counting from the valence-band top, the study from r²SCAN's energies, in HSE06's gap of 6.6 eV, has (0/−1) at 2.00 eV. That puts (0/−1) 4.64 eV below HSE06's conduction-band bottom. That study's energy at a charge of 0 isn't plain r²SCAN's, whose self-interaction tends to spread a carrier. The trapped hole's energy is taken from its orbital, as calculated in the same structure without that carrier.", "At a charge of −1, it has 5 O at 2.11 to 2.60 Å, where Ca had 8 O at 2.35 to 2.69 Å (of which 3 O are now 2.81 to 3.04 Å away), and lies 0.4 Å off the site. At a charge of 0, with one unpaired electron and 85% of the atoms' spin on one O, it has 5 O at 1.97 to 2.54 Å, where Ca had 8 O at 2.35 to 2.69 Å (of which 3 O are now 2.87 to 3.16 Å away), and lies 0.6 Å off the site. At a charge of +1, it has 6 O at 2.03 to 2.64 Å, where Ca had 8 O at 2.35 to 2.69 Å (of which 2 O are now 2.70 to 3.06 Å away), and lies 0.5 Å off the site, and one O atom has moved 1.1 Å off its site, and two O have formed a bond of 1.54 Å.", "At a charge of +1, DD-RSH-CAM leaves a force of 1.4 eV/Å, net of any in the perfect cell, on an atom, so that state might gain up to some tenths of an eV by relaxing. With self-interaction taken out, the study in r²SCAN traps a hole 2.00 eV from the valence-band top, at a charge of 0. Methods can differ by half an eV or more on such a carrier, even on one structure.", "No starting structure put a second hole into the first one's distortion, so a state with two may lie lower than any here, which would deepen its level or add one.", "In the study in r²SCAN, the last hole at a charge of +1 is bound hardly more deeply, if at all, than one that traps itself in the perfect crystal, which gains 1.09 eV with its self-interaction avoided. So it may belong or pass to the host, and that charge may not be stable. In our tests on nine oxides of Zn, Cd or main-group metals, DD-RSH-CAM's gap was always wider than the measured one, by 0.7 eV on average. So this gap may be too wide, and levels may lie nearer one edge or both than is given.", "The remaining notes are on the crystal's structure and ground state.", "Another structure of this formula, one from the Materials Project in space group C2, lies 36 meV per atom below the crystal."]}, "run_times": {"this_property": ["Our DFT code, r²SCAN DFPT permittivity and Born charges with their ground state (20 atoms, 45 k-points, further k-points of its own for the field's response): 16 s on 16 vCPUs (AMD EPYC).", "Our DFT code, RPA@r²SCAN dielectric matrix at one q-point with its ground state (20 atoms, 3 k-points, 878 empty bands, 150 eV screening cutoff): 14 s on 16 vCPUs (AMD EPYC).", "Our DFT code, DD-RSH-CAM single point (20 atoms, 30 k-points): 54 s on 16 vCPUs (Intel Xeon).", "Our DFT code, DD-RSH-CAM's screened stand-in single point with band energies (20 atoms, 30 k-points, bands at 1 k-point): 2.3 min on 16 vCPUs (Intel Xeon).", "Our DFT code, r²SCAN single point (20 atoms, 45 k-points): 17 s on 4 vCPUs (Intel Xeon).", "Our DFT code, HSE06 single point with band energies (20 atoms, 30 k-points, bands at 1 k-point): 30 s on 16 vCPUs (AMD EPYC).", "Our DFT code, r²SCAN single point with band energies (20 atoms, 90 k-points, bands at 4 k-points): 17 s on 4 vCPUs (Intel Xeon).", "Our DFT code, r²SCAN DFPT Γ-point phonons, permittivity and Born charges with their ground state (20 atoms, 45 k-points, further k-points of its own for the field's response): 30 s on 16 vCPUs (AMD EPYC).", "pydefect, finite-size charge corrections, 25 runs: 1 to 4 s each on 4 vCPUs, summing to 54 s.", "Its runs, timed or not, include those on the perfect crystal, and the semilocal search for the defect's structures."]}}